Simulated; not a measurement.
{"formula": "BaYAlTe4", "space_group": "P2_1/m", "property": "electric field gradients and quadrupole couplings", "method": {"name": "r²SCAN+rVV10", "program": "dft", "known_error": "In our tests on 74 crystals, 83 quadrupole couplings of various elements lay typically 10% from the measured ones, and within 25% four times in five, though small ones can be far off."}, "notes": ["The gradients are for atoms at rest. Vzz is the tensor's principal value of largest size. A coupling is the size of eQVzz/h, for the isotope's tabulated quadrupole moment Q (Stone, IAEA, INDC(NDS)-0833, 2021). A site's number counts its element's sites in the structure's order.", "Spin–orbit coupling is left out, which can move the gradients at and beside Te. In our tests it moved some heavy elements' by next to nothing, and Bi's in Bi₂Se₃ by over half.", "The remaining notes are on the crystal's structure and ground state.", "Without spin–orbit coupling, a narrow gap in r²SCAN+rVV10 of a compound of Sb, Te, Hg or Tl can be too wide as well as too narrow.", "With spin–orbit coupling a gap in r²SCAN+rVV10 is usually too narrow, so it needn't be nearer the real one than the gap without."], "caution": "Some of these results are doubtful; see the notes after them.", "values": {"sites": {"Ba": {"Vzz_1e21_V_per_m2": -5.13, "asymmetry": 0.03, "isotope": "137Ba", "quadrupole_coupling_size_MHz": 29.3, "highest_NQR_line_MHz": 14.6}, "Y": {"Vzz_1e21_V_per_m2": 5.86, "asymmetry": 0.97}, "Al": {"Vzz_1e21_V_per_m2": 0.48, "asymmetry": 0.29, "Vzz_axis": "along b", "isotope": "27Al", "quadrupole_coupling_size_MHz": 1.71, "highest_NQR_line_MHz": 0.504}, "Te1": {"Vzz_1e21_V_per_m2": 16.8, "asymmetry": 0.24}, "Te2": {"Vzz_1e21_V_per_m2": 18.0, "asymmetry": 0.66}, "Te3": {"Vzz_1e21_V_per_m2": 11.6, "asymmetry": 0.13}}}, "structure": {"cell": {"a": 7.229, "b": 7.581, "c": 9.169, "beta": 107.55}, "sites": [["Ba", "2e", 0.2245, 0.25, 0.0531], ["Y", "2e", 0.2327, 0.25, 0.5579], ["Al", "2e", 0.769, 0.25, 0.6752], ["Te", "2e", 0.5482, 0.25, 0.3995], ["Te", "2e", 0.5771, 0.25, 0.8703], ["Te", "4f", 0.0157, 0.5101, 0.7204]], "relaxed_in": "r²SCAN+rVV10", "starting_structure": "a calculated one from the Alexandria database"}, "ground_state": {"method": "r²SCAN+rVV10", "program": "dft", "energy_above_hull_meV_per_atom": 90, "magnetic_order": "none"}, "notes_on_the_results": {"notes": ["By Löwdin's projections, Al's p orbital along the axis of Vzz holds 0.63 electrons, and the two across it 0.66 each on average. These counts move charge from anions to cations, so they compare only between sites with like neighbours, and to about 0.03 electron. In our tests an imbalance of under 0.2 electron followed the gradient poorly.", "Where the asymmetry is near 1, Vzz's sign and axis say little."]}, "run_times": {"this_property": ["r²SCAN+rVV10 single point with electric field gradients (14 atoms, 80 k-points): 13 s on 16 vCPUs (AMD EPYC).", "r²SCAN+rVV10 single point (14 atoms, 80 k-points): 16 s on 16 vCPUs (AMD EPYC).", "Together these used 7.7 vCPU-minutes."]}}